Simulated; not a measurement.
{"material": "amorphous SiO₂/largely crystalline HfO₂ with an oxide layer of 75% V and 25% Sr", "family": "dipole layers between amorphous silica and largely crystalline hafnia", "design": {"dopant": "V", "codopant": "Sr", "share": 25}, "added_cations_1e14_per_cm2": {"Sr": 1.81, "V": 5.44}, "method": "Learned potentials made this structure. NEP89 quenched the two films, and PET-MAD relaxed them, and then, with every mass set to 25 u, melted the middle of the stack at 5000 K, held it at 3200 K for 4.5 ps, cooled it to 1400 K in 9 ps and then to 100 K, and relaxed it. r²SCAN at 500 eV (PAW, Γ point, dipole correction) then relaxed it for up to 12 steps, towards 0.12 eV/Å. Atoms tagged 0 stayed where the potentials put them, and those tagged 2 moved as one body. The undoped stacks' and crystalline oxides' values were calculated beforehand in the DFT code, with the same PAW files. A threshold shift is the vacuum step of a blank, which is the same stack with a layer of HfO₂, less this stack's.", "check_against_measurements": "This method missed its check: for six elements, differences between mean shifts were 0.32 V off, where 0.25 was allowed and predicting no change gives 0.44. That supports a large change's direction, and not its size. The other quantities are unchecked. Measured with Sr alone, in other stacks: the most negative of five caps of unknown dose (Kirsch et al., Applied Physics Letters, 2008), whose shifts were 0.25 to 0.6 V in size (Sivasubramani et al., VLSI Symposium 2007). No measured shift was compared for V.", "limits": "There is no silicon channel, gate metal or fixed charge, and the layer was put at the interface by hand. The potentials have no explicit long-range electrostatics. PET-MAD's energies favour large dipoles more than r²SCAN's do, so it probably exaggerates differences between layers. The slab's free faces can set its gap. The melt's height is fixed by an assumed volume for each oxide, which the added thickness mostly repeats.", "note": "This is one small glass. Its step scatters from glass to glass by 0.6 to 1.2 V, depending on the layer, so only the mean of many is a prediction. A state's shares are as the DFT code divides it among the atoms, and another division would give other shares.", "zero_of_the_shifts": "The blank only adds HfO₂ to HfO₂, which should shift nothing, yet its vacuum step lies 0.26 ± 0.05 V from that of the stack with no layer, for an unknown cause. So the zero of these shifts is unsure by about that much, and those from the blank were mostly more negative than the measured ones.", "threshold_shift_of_all_cells_V": {"mean": -0.378, "standard_error": 0.071, "cells": 126, "mean_from_the_stack_with_no_layer": -0.111}, "r2SCAN": {"vacuum_step_hafnia_less_silica_eV": -1.152, "slab_gap_eV": 1.733, "highest_filled_state_shares": {"O": 0.94, "Si": 0.05, "Hf": 0.0, "Sr": 0.01, "V": 0.0}, "lowest_empty_state_shares": {"O": 0.3, "Si": 0.0, "Hf": 0.01, "Sr": 0.0, "V": 0.68}, "threshold_shift_V": 0.184, "largest_force_left_eV_per_angstrom": 0.064, "dopants": {"Sr": {"effective_coordination_number": 5.23, "oxygen_bond_angstrom": 2.569, "share_of_its_oxygens_on_Si": 0.36, "share_of_its_oxygens_on_Hf": 0.18}, "V": {"effective_coordination_number": 3.8, "oxygen_bond_angstrom": 1.709, "share_of_its_oxygens_on_Si": 0.1, "share_of_its_oxygens_on_Hf": 0.45}}, "Si_O_Si_bridges": 46, "oxygens_on_one_Si": 4, "O_O_bonds": 0}, "structure_from_the_learned_potentials": {"cell_angstrom": [10.5, 10.5, 30.0], "elements": "O O O Si O O Si O O Si Si Si O O Si Si O Si O Si O Si Si Si O O Si O Si O O O Si Si O O Si O O Si O O Si O O O O O O O O O O Si O Si Si O O Si O O O O O O O O Si O O O O Hf Hf O O O O O O O O Hf Hf O O Hf O O O Hf O O O O Hf Hf O O O O Hf O Hf O O O Hf O Hf Hf O O O O O Hf Hf Hf O O O Hf Hf O O Hf O Hf O O O Hf O Hf O O O O Hf O Hf O O O O O Sr O V V V O O O O O O Sr O O O O V O V V O", "tags": "0110111100111100010000100000110111010111101111010000110011100111100010102121122122212112121111111122221112222122121112211221221112222211211222111111111111111111111111111", "positions_angstrom": [[9.99, 1.163, 5.458], [6.274, 1.191, 10.836], [3.257, 10.23, 14.893], [6.334, 0.602, 7.248], [10.114, 8.473, 9.444], [7.357, 5.084, 12.501], [8.133, 3.828, 11.901], [0.626, 9.797, 11.388], [8.33, 4.993, 7.951], [7.31, 4.896, 9.215], [0.396, 1.677, 9.287], [4.467, 8.482, 10.015], [8.231, 9.752, 10.931], [0.288, 2.906, 10.282], [10.016, 8.405, 7.839], [2.273, 7.023, 7.068], [2.165, 5.665, 6.17], [7.329, 6.576, 11.812], [5.89, 4.426, 8.535], [10.462, 2.546, 6.248], [2.137, 4.033, 8.24], [7.879, 7.685, 6.025], [3.567, 4.124, 11.854], [8.198, 4.75, 6.334], [9.816, 9.944, 7.338], [5.176, 10.099, 6.696], [4.969, 8.501, 6.918], [7.59, 0.715, 6.23], [5.906, 1.919, 12.224], [7.162, 6.24, 10.168], [8.616, 7.689, 7.463], [4.718, 3.008, 11.988], [0.618, 4.022, 11.337], [9.787, 9.731, 10.428], [2.608, 6.528, 8.594], [7.9, 3.774, 10.276], [9.007, 10.452, 6.013], [1.97, 3.766, 12.254], [3.522, 4.55, 10.298], [6.854, 10.307, 10.234], [2.803, 0.512, 12.281], [3.49, 7.952, 6.474], [4.378, 6.969, 12.444], [8.562, 7.41, 12.333], [9.737, 0.648, 9.661], [5.236, 0.886, 13.316], [8.546, 9.016, 5.262], [9.755, 4.074, 12.238], [6.987, 0.029, 8.613], [0.841, 7.789, 7.118], [8.214, 6.169, 5.491], [1.482, 3.083, 5.887], [4.202, 7.118, 10.816], [3.626, 0.746, 13.682], [6.249, 7.796, 6.18], [5.566, 3.624, 7.136], [2.328, 5.159, 9.404], [5.999, 7.184, 12.62], [1.813, 0.974, 9.716], [2.477, 4.132, 6.655], [10.492, 2.224, 7.83], [7.374, 2.562, 12.632], [5.739, 9.233, 10.67], [3.119, 9.374, 10.188], [3.935, 5.391, 12.786], [5.664, 2.043, 7.448], [4.088, 3.887, 6.508], [4.992, 8.235, 8.507], [2.108, 10.395, 10.935], [6.736, 4.058, 6.087], [1.038, 5.33, 10.425], [9.41, 3.754, 5.904], [3.551, 0.418, 22.725], [9.215, 0.455, 20.621], [2.138, 5.674, 23.21], [2.186, 3.986, 19.19], [2.412, 9.156, 21.058], [8.759, 2.176, 24.689], [8.761, 9.172, 24.69], [2.429, 5.708, 21.084], [1.023, 0.425, 22.924], [6.274, 3.926, 22.925], [0.701, 9.175, 24.736], [6.484, 5.484, 19.005], [10.055, 0.424, 24.317], [10.231, 2.421, 20.394], [9.456, 1.856, 17.246], [2.139, 9.174, 23.21], [4.936, 5.852, 20.386], [8.76, 5.676, 24.692], [7.717, 3.825, 19.119], [8.939, 3.948, 20.695], [7.701, 2.137, 21.112], [7.703, 9.282, 20.995], [7.646, 5.637, 21.05], [1.844, 4.328, 15.442], [3.757, 7.45, 20.616], [6.34, 2.21, 19.515], [8.802, 7.419, 22.732], [3.509, 9.172, 24.683], [8.803, 0.42, 22.733], [0.7, 2.175, 24.737], [1.184, 9.158, 19.33], [5.826, 7.76, 15.73], [1.142, 5.808, 19.273], [6.275, 0.427, 22.924], [3.55, 3.922, 22.726], [1.022, 3.924, 22.922], [4.802, 7.424, 24.311], [10.389, 7.526, 19.033], [7.391, 9.175, 23.217], [2.137, 2.175, 23.209], [4.92, 8.265, 18.305], [5.948, 2.175, 24.738], [2.435, 7.375, 19.083], [5.17, 3.781, 19.071], [2.6, 0.374, 19.163], [4.802, 0.423, 24.31], [10.055, 3.924, 24.316], [1.402, 1.994, 19.177], [2.421, 2.153, 21.005], [1.024, 7.424, 22.923], [6.276, 7.426, 22.926], [3.74, 3.974, 20.557], [4.802, 3.924, 24.31], [5.949, 5.674, 24.738], [8.926, 3.794, 15.478], [6.457, 9.27, 19.29], [1.561, 9.432, 17.215], [7.389, 2.176, 23.216], [3.508, 2.172, 24.68], [3.509, 5.676, 24.681], [0.702, 5.673, 24.736], [10.055, 7.424, 24.316], [8.262, 0.909, 15.311], [8.974, 7.446, 20.553], [3.552, 7.42, 22.725], [4.921, 2.216, 20.983], [10.197, 9.171, 20.871], [8.8, 3.923, 22.733], [7.39, 5.675, 23.218], [5.949, 9.177, 24.738], [3.896, 0.4, 20.661], [5.002, 9.061, 20.777], [7.158, 9.658, 17.142], [5.333, 0.484, 19.193], [3.218, 2.198, 14.362], [7.899, 0.547, 19.047], [1.613, 6.384, 14.041], [0.92, 8.637, 14.79], [9.257, 5.286, 16.537], [2.202, 9.014, 15.725], [1.975, 2.713, 15.513], [10.494, 5.022, 17.724], [1.957, 2.214, 17.12], [0.458, 1.968, 14.856], [3.054, 7.473, 16.086], [6.547, 1.817, 17.278], [9.66, 6.464, 15.437], [7.963, 8.13, 14.496], [0.095, 0.37, 19.099], [5.154, 5.807, 17.423], [3.363, 7.834, 13.269], [7.405, 7.415, 19.225], [7.744, 0.719, 17.151], [7.821, 5.692, 17.25], [4.72, 7.332, 16.845], [9.415, 2.162, 15.614], [10.171, 5.568, 20.618]]}, "structure_after_r2SCAN": {"cell_angstrom": [10.5, 10.5, 30.0], "elements": "O O O Si O O Si O O Si Si Si O O Si Si O Si O Si O Si Si Si O O Si O Si O O O Si Si O O Si O O Si O O Si O O O O O O O O O O Si O Si Si O O Si O O O O O O O O Si O O O O Hf Hf O O O O O O O O Hf Hf O O Hf O O O Hf O O O O Hf Hf O O O O Hf O Hf O O O Hf O Hf Hf O O O O O Hf Hf Hf O O O Hf Hf O O Hf O Hf O O O Hf O Hf O O O O Hf O Hf O O O O O Sr O V V V O O O O O O Sr O O O O V O V V O", "tags": "0110111100111100010000100000110111010111101111010000110011100111100010102121122122212112121111111122221112222122121112211221221112222211211222111111111111111111111111111", "positions_angstrom": [[9.99, 1.163, 5.458], [6.374, 1.27, 10.764], [3.322, 10.274, 14.673], [6.334, 0.602, 7.248], [10.107, 8.469, 9.443], [7.458, 5.109, 12.487], [8.202, 3.844, 11.871], [0.617, 9.794, 11.367], [8.33, 4.993, 7.951], [7.31, 4.896, 9.215], [0.401, 1.607, 9.247], [4.469, 8.469, 10.004], [8.196, 9.724, 10.918], [0.442, 2.799, 10.292], [10.016, 8.405, 7.839], [2.273, 7.023, 7.068], [2.165, 5.665, 6.17], [7.412, 6.591, 11.781], [5.89, 4.426, 8.535], [10.462, 2.546, 6.248], [2.137, 4.033, 8.24], [7.879, 7.685, 6.025], [3.645, 4.152, 11.824], [8.198, 4.75, 6.334], [9.816, 9.944, 7.338], [5.176, 10.099, 6.696], [4.969, 8.501, 6.918], [7.59, 0.715, 6.23], [5.995, 1.967, 12.157], [7.188, 6.244, 10.154], [8.616, 7.689, 7.463], [4.835, 3.076, 11.91], [0.692, 3.96, 11.305], [9.757, 9.716, 10.434], [2.608, 6.528, 8.594], [7.938, 3.785, 10.258], [9.007, 10.452, 6.013], [2.053, 3.77, 12.214], [3.556, 4.574, 10.27], [6.844, 10.331, 10.222], [2.868, 0.527, 12.086], [3.49, 7.952, 6.474], [4.466, 6.983, 12.398], [8.654, 7.424, 12.28], [9.701, 0.646, 9.677], [5.306, 0.9, 13.183], [8.546, 9.016, 5.262], [9.826, 4.035, 12.187], [6.987, 0.029, 8.613], [0.841, 7.789, 7.118], [8.214, 6.169, 5.491], [1.482, 3.083, 5.887], [4.336, 7.071, 10.767], [3.693, 0.787, 13.476], [6.249, 7.796, 6.18], [5.566, 3.624, 7.136], [2.346, 5.155, 9.389], [6.085, 7.192, 12.596], [1.793, 0.816, 9.551], [2.477, 4.132, 6.655], [10.492, 2.224, 7.83], [7.454, 2.586, 12.611], [5.65, 9.347, 10.669], [3.041, 9.219, 10.14], [3.999, 5.419, 12.758], [5.664, 2.043, 7.448], [4.088, 3.887, 6.508], [4.992, 8.235, 8.507], [2.094, 10.324, 10.836], [6.736, 4.058, 6.087], [1.055, 5.3, 10.416], [9.41, 3.754, 5.904], [3.665, 0.573, 22.182], [9.285, 0.6, 20.084], [2.252, 5.83, 22.667], [2.29, 4.126, 18.657], [2.519, 9.3, 20.517], [8.873, 2.331, 24.147], [8.875, 9.327, 24.148], [2.529, 5.859, 20.539], [1.137, 0.58, 22.382], [6.388, 4.081, 22.382], [0.816, 9.331, 24.194], [6.558, 5.624, 18.468], [10.169, 0.579, 23.774], [10.313, 2.573, 19.883], [9.475, 1.827, 16.714], [2.254, 9.329, 22.667], [5.029, 5.978, 19.871], [8.874, 5.831, 24.149], [7.8, 3.981, 18.544], [9.025, 4.1, 20.14], [7.792, 2.297, 20.555], [7.799, 9.432, 20.464], [7.735, 5.772, 20.494], [1.734, 4.43, 15.001], [3.875, 7.614, 20.049], [6.42, 2.344, 18.958], [8.917, 7.574, 22.19], [3.623, 9.327, 24.14], [8.917, 0.575, 22.191], [0.815, 2.33, 24.195], [1.243, 9.288, 18.834], [5.619, 7.98, 15.366], [1.227, 5.926, 18.807], [6.389, 0.582, 22.382], [3.664, 4.077, 22.184], [1.136, 4.08, 22.379], [4.917, 7.58, 23.769], [10.455, 7.631, 18.512], [7.505, 9.331, 22.675], [2.252, 2.331, 22.666], [4.92, 8.277, 18.008], [6.063, 2.33, 24.195], [2.484, 7.508, 18.568], [5.258, 3.92, 18.529], [2.675, 0.515, 18.63], [4.916, 0.579, 23.767], [10.169, 4.079, 23.773], [1.472, 2.133, 18.693], [2.522, 2.303, 20.482], [1.138, 7.579, 22.381], [6.39, 7.581, 22.384], [3.844, 4.122, 20.018], [4.917, 4.079, 23.768], [6.064, 5.829, 24.196], [8.926, 3.828, 15.067], [6.526, 9.388, 18.813], [1.493, 9.526, 16.74], [7.504, 2.331, 22.674], [3.622, 2.328, 24.137], [3.624, 5.831, 24.139], [0.817, 5.828, 24.194], [10.169, 7.579, 23.773], [8.246, 0.936, 14.796], [9.065, 7.575, 20.024], [3.666, 7.575, 22.182], [5.016, 2.362, 20.429], [10.275, 9.301, 20.349], [8.914, 4.078, 22.191], [7.504, 5.83, 22.676], [6.063, 9.332, 24.195], [3.982, 0.544, 20.123], [5.111, 9.229, 20.328], [7.21, 9.69, 16.657], [5.417, 0.602, 18.67], [3.288, 2.263, 14.09], [7.968, 0.66, 18.508], [1.477, 6.478, 13.563], [0.92, 8.742, 14.314], [9.305, 5.301, 16.122], [2.18, 9.042, 15.3], [1.922, 2.819, 15.049], [10.416, 5.003, 17.409], [1.883, 2.322, 16.641], [0.463, 2.003, 14.335], [2.93, 7.478, 15.772], [6.583, 1.907, 16.743], [9.875, 6.439, 15.069], [7.936, 8.049, 14.513], [0.171, 0.516, 18.604], [5.153, 5.893, 16.921], [3.409, 7.896, 13.106], [7.495, 7.551, 18.7], [7.761, 0.785, 16.622], [7.836, 5.907, 16.65], [4.603, 7.416, 16.49], [9.412, 2.182, 15.088], [10.274, 5.716, 20.166]]}, "run_times": ["melt and quench of 2 cells with the learned potential PET-MAD, 64 runs (169 atoms): 2,301 to 7,429 s each on 4 vCPUs (AMD EPYC, Intel Xeon).", "r²SCAN relaxation, 128 runs (169 atoms): 111 to 795 s each on 16 vCPUs (AMD EPYC, Intel Xeon).", "HSE06 single point, 4 runs (169 atoms): 723 to 1,147 s each on 16 vCPUs (AMD EPYC, Intel Xeon)."]}